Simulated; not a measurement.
{"formula": "CaPd3Cu2", "space_group": "P6/mmm", "property": "optical response and colour of a metal", "method": {"name": "r²SCAN", "program": "dft", "known_error": "In our tests on 21 metals, its reflectance near 633 nm missed the measured one by 4 percentage points in the median, but by 19 to 28 in copper, TiN and AuAl₂, and in an earlier test by 38 in VN."}, "notes": ["The spectrum is that of independent particles, without local fields or spin–orbit coupling. The free electrons' damping isn't calculated, but taken as 0.1 eV. The transitions between bands are smeared by 0.1 eV, and their lifetimes, which would smooth peaks and dips, are left out.", "A reflectance is a flat surface's at normal incidence, and the colour is that of its mirror reflection in daylight. They and ε are means over polarisations. The film is free-standing and has that mean ε, and the sunlight is AM1.5G. The sphere is far smaller than the wavelength, and a value for a range is a mean over photon energy.", "r²SCAN puts the filled d bands of Cu too high, so any transitions from them begin too low, in a true metal by some tenths of an eV.", "The lowest plasmon is taken as the first energy at which ε₁ rises through zero with an ε₂ under 2, or under 5 if that zero is sharp. The strongest peak of energy loss can lie far higher."], "values": {"unscreened_plasma_energy_of_free_electrons_eV": 4.5, "least_unscreened_plasma_energy_over_polarisations_eV": 4.27, "polarisation_of_plasmon_and_onset": "along c", "lowest_plasmon_eV": 7.88, "interband_onset_eV": null, "reflectance_percent": {"450 nm": 57, "550 nm": 59, "633 nm": 62, "650 nm": 63}, "permittivity_at_633_nm": {"ε1": -7.8, "ε2": 21}, "interband_ε2": {"0.5 eV": 16, "0.75 eV": 14, "1 eV": 40, "1.25 eV": 36, "1.5 eV": 32, "2 eV": 20, "3 eV": 9.6, "5 eV": 5.2}, "plasmonic_quality_−ε1/ε2_at_633_nm": 0.37, "colour_CIELAB": {"L*": 82, "a*": 1, "b*": 2, "C*": 3}, "sunlight_absorbed_by_an_opaque_piece_percent": 38, "daylight_through_a_10_nm_film_percent": 25, "width_of_hyperbolic_range_eV": 0.0, "absorption_of_a_small_sphere_in_water_um2_per_um3": {"400 to 700 nm": 18, "700 to 1350 nm": 4.2}, "mean_interband_ε2_from_800_to_2500_nm": 29}, "structure": {"cell": {"a": 5.346, "c": 4.073}, "sites": [["Ca", "1a", 0, 0, 0], ["Pd", "3g", 0.5, 0, 0.5], ["Cu", "2c", "1/3", "2/3", 0]], "relaxed_in": "r²SCAN", "starting_structure": "a calculated one from the Alexandria database"}, "ground_state": {"method": "r²SCAN", "program": "dft", "energy_above_hull_meV_per_atom": 44, "magnetic_order": "none"}, "notes_on_the_results": {"notes": ["The free electrons' plasma energy is 4.50 eV (4.3 across c and 4.9 along c). The plasmon is given for light polarised along c, where the crystal conducts best. That polarisation's ε₁ first rises through zero at 0.72 eV, but with an ε₂ of 25 that is too damped to count as a plasmon. The lowest zero that is sharp, or has little loss, is the plasmon at 7.88 eV. By axis, the lowest plasmons are: none under 8 eV (a zero at 0.76 eV is too damped) across c and 7.88 eV (a zero at 0.72 eV is too damped) along c.", "Up to 8 eV, the mean ε₂ of the transitions between bands has a local peak of 44 at 1.1 eV. For light polarised along c, the ε₂ of the transitions between bands is already over 1 at 0.3 eV, the lowest energy that is looked at, so no onset is given. A clear window, in which it stays under 1 just above the plasmon, is looked for only where the plasmon lies under 5 eV.", "At 633 nm, depending on the polarisation, it reflects 61% across c and 65% along c, a contrast of 3 points by the unrounded values.", "The absorption of a small sphere of it in water has no strong, clear peak between 0.5 and 5 eV, but rises to 92 μm² per μm³ by 5 eV. The sphere's plasmon needs ε₁ near −3.5 and a small ε₂.", "From 1.08 eV to 1.41 eV, ε₁ is negative for one polarisation and positive for another, and that is the widest of several such stretches. But to count as hyperbolic it has to be larger in size than ε₂ in both, and no such range is 0.05 eV wide. Within that stretch it comes nearest at 1.14 eV, where ε is 4.9 + 41i across c and −5.8 + 51i along c."]}, "run_times": {"this_property": ["r²SCAN single point with independent-particle optics (6 atoms, 704 k-points, 103 bands, k·p interpolation between the k-points): 35 s on 4 vCPUs (AMD EPYC)."]}}